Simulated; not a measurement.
{"formula": "Mg3Pt2", "space_group": "Immm", "property": "electric field gradients and quadrupole couplings", "method": {"name": "r²SCAN", "program": "dft", "known_error": "These runs use's own PAW data, which differ from the ground state's."}, "notes": ["The gradients are for atoms at rest. Vzz is the tensor's principal value of largest size. A coupling is the size of eQVzz/h, for the isotope's tabulated quadrupole moment Q (Stone, IAEA, INDC(NDS)-0833, 2021). A site's number counts its element's sites in the structure's order.", "Spin–orbit coupling is left out, which can move the gradients at and beside Pt. In our tests it moved some heavy elements' by next to nothing, and Bi's in Bi₂Se₃ by over half.", "We haven't compared a gradient at Pt with measurement, so the known error doesn't cover it."], "caution": "Some of these results are doubtful; see the notes after them.", "structure": {"cell": {"a": 4.202, "b": 5.69, "c": 7.398}, "sites": [["Mg", "2a", 0, 0, 0], ["Mg", "4j", 0.5, 0, 0.302], ["Pt", "4h", 0, 0.2295, 0.5]], "relaxed_in": "r²SCAN", "starting_structure": "a calculated one from the Alexandria database"}, "values": {"sites": {"Mg1": {"Vzz_1e21_V_per_m2": 3.66, "asymmetry": 0.87, "isotope": "25Mg", "quadrupole_coupling_size_MHz": 17.6, "highest_NQR_line_MHz": 4.75}, "Mg2": {"Vzz_1e21_V_per_m2": -1.52, "asymmetry": 0.21, "isotope": "25Mg", "quadrupole_coupling_size_MHz": 7.31, "highest_NQR_line_MHz": 2.18}, "Pt": {"Vzz_1e21_V_per_m2": -38.7, "asymmetry": 0.09, "Vzz_axis": "along b (towards a neighbouring Pt)"}}}, "ground_state": {"method": "r²SCAN", "program": "dft", "energy_above_hull_meV_per_atom": 24, "magnetic_order": "none"}, "notes_on_the_results": {"notes": ["By Löwdin's projections in the DFT code, Pt's d orbitals hold 9.45 electrons, and dxy + dx²−y² − (dxz + dyz)/2 − dz² is +0.14, with z along the axis of Vzz. These counts move charge from anions to cations, so they compare only between sites with like neighbours, and to about 0.03 electron. A positive imbalance makes Vzz more positive, but uneven p orbitals, which aren't counted, often outweigh it.", "The gradient at Pt is what is left of large parts that cancel.", "At Mg1 and Mg2, a coarser mesh of k-points may change the gradient by up to a quarter, or by 0.04 × 10²¹ V/m² where it is small.", "Where the asymmetry is near 1, Vzz's sign and axis say little.", "The remaining notes are on the crystal's structure and ground state.", "The crystal lies 24 meV per atom above another structure of this formula, one from our own calculations in space group C2/c."]}, "run_times": {"this_property": ["r²SCAN single point with electric field gradients (5 atoms, 4,800 k-points): 62 s on 4 vCPUs (Intel Xeon).", "r²SCAN single point with electric field gradients on a coarser k-mesh as a check (5 atoms, 2,025 k-points): 18 s on 4 vCPUs (Intel Xeon).", "r²SCAN single point (5 atoms, 1,152 k-points): 20 s on 4 vCPUs (AMD EPYC).", "Together these used 6.7 vCPU-minutes."]}}